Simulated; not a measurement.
{"formula": "CaMn2(PO4)2", "space_group": "C2/c", "property": "orbital make-up of the electronic states", "method": {"name": "r²SCAN+U (U = 1.7 eV on Mn), with Löwdin's projections of the states", "program": "our DFT code", "known_error": "In our tests on eleven compounds of Cr to Ni, VASP's U, which acts on other orbitals than our DFT code's, gave the d states 1 to 9 points more of the valence edge, in one made the lowest empty state another band's, and moved the d states' centre up by up to 0.4 eV and the anion's p down by up to 0.6 in the five where those were compared, while another choice of orbitals often changes a share by 10 to 60% of itself."}, "notes": ["Our DFT code projects the states on free atoms' orbitals, made orthogonal by Löwdin's method, and our own script averages over energy, so counts and shares are approximate.", "A shell's centre is the mean energy of the middle 80% of its filled states, over all its element's atoms, and its marks are the means around their 10% and 90% points. Its count includes its share of the bonds, so a formally empty shell has one too.", "What a shell has below the lowest energy that is counted, as in the 2s bands of N, O and F, is left out, so its count can be short.", "Energies are from the valence-band top, and states are counted down to −12 eV. A shell may have gaps between its marks, so its centre is a mean and needn't be a level. Weight in a distant band can pull a mark far out, and the centre too.", "The U lowers the filled states of the shell that it acts on and raises the empty ones, so these figures depend on its size.", "The shares of the highest filled and the lowest empty state are means over any states that are degenerate with them. Those within 0.3 eV can differ, since a flatter band nearby can outweigh that state.", "The empty d shell of Ca is projected on for the shares, and not for the counts.", "The d shell of Ca is wide enough to take in part of the neighbours' states, so its weight in the filled states can be too high.", "The remaining notes are on the crystal's structure and ground state.", "In our tests on oxides of divalent Mn or Ni, the gap in r²SCAN with a U was mostly too narrow, by up to 1.8 eV.", "r²SCAN+U can choose the wrong magnetic order, or give one to a crystal that really has none."], "caution": "Some of these results are doubtful; see the notes after them.", "values": {"filled_shells": {"Mn 3d": {"electrons_per_atom": 5.2, "centre_eV": -2.41, "lower_mark_eV": -5.1, "upper_mark_eV": -0.5}, "P 3p": {"electrons_per_atom": 1.0, "centre_eV": -6.2, "lower_mark_eV": -7.1, "upper_mark_eV": -3.6}, "O 2p": {"electrons_per_atom": 5.1, "centre_eV": -3.98, "lower_mark_eV": -7.2, "upper_mark_eV": -1.6}}, "shares_within_0.3_eV_of_the_valence_band_top_percent": {"Mn 3d": 54, "O 2p": 40, "P 3p": 1, "the rest": 5}, "shares_within_0.3_eV_of_the_conduction_band_bottom_percent": {"Mn 3d": 18, "O 2p": 3, "the rest": 78}, "shares_of_the_highest_filled_state_percent": {"Mn 3d": 52, "O 2p": 42, "P 3p": 1, "the rest": 5}, "shares_of_the_lowest_empty_state_percent": {"Mn 3d": 14, "O 2p": 2, "the rest": 84}}, "structure": {"cell": {"a": 16.468, "b": 5.129, "c": 17.589, "beta": 116.47}, "sites": [["Ca", "8f", 0.2366, 0.0922, 0.1542], ["Mn", "4a", 0, 0, 0], ["Mn", "4e", 0, 0.692, 0.25], ["Mn", "8f", 0.1201, 0.4461, 0.9603], ["P", "8f", 0.0968, 0.4683, 0.6315], ["P", "8f", 0.1592, 0.0436, 0.3904], ["O", "8f", 0.0121, 0.4737, 0.6479], ["O", "8f", 0.0781, 0.3389, 0.0571], ["O", "8f", 0.1062, 0.0185, 0.9422], ["O", "8f", 0.1094, 0.1939, 0.603], ["O", "8f", 0.1162, 0.095, 0.8037], ["O", "8f", 0.1657, 0.3414, 0.3829], ["O", "8f", 0.182, 0.4423, 0.2087], ["O", "8f", 0.2451, 0.424, 0.0645]], "relaxed_in": "r²SCAN+U (U = 1.7 eV on Mn)", "starting_structure": "a calculated one from the Materials Project"}, "ground_state": {"method": "r²SCAN+U", "program": "our DFT code", "energy_above_hull_meV_per_atom": 5, "magnetic_order": "ferrimagnetic"}, "notes_on_the_results": {"notes": ["The rest of the states lies in shells that aren't named, such as most elements' outer s, or in no orbital, as between the atoms. At the conduction-band bottom it is so large that the named shells are a poor description. Most metals' empty p shells aren't projected on, so their neighbours' counts and shares take in part of that weight.", "The remaining notes are on the crystal's structure and ground state.", "The crystal's relaxation began in space group Cc with 52 atoms in the primitive cell, and ended within 0.03 Å of the higher symmetry of space group C2/c."]}, "run_times": {"this_property": ["Our DFT code, r²SCAN+U single point with density of states, 2 runs (52 atoms, 5×5×5 k-mesh, 12×12×12 k-mesh for the density of states, spin-polarised): 44 min to 2.3 h each on 16 vCPUs.", "Of these, the runs added for the analysis of the shells (methods run: r²SCAN+U) used 37 vCPU-hours.", "Of these, the runs added for the analysis of the band edges (methods run: r²SCAN+U) used 12 vCPU-hours.", "A calculation may also rest on runs that weren't added for it."]}}